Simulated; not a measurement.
{"formula": "NaAg2ICl6", "space_group": "P1", "property": "Bader charges", "method": {"name": "r²SCAN+rVV10, with Bader's analysis of the density", "program": "our DFT code", "known_error": "In our tests on over 100 crystals, our DFT code's and VASP's mean charges of an element differed by 0.01 e in the median, and by about 0.3 e at most, in perchlorates, where our DFT code's match a calculation with all the electrons."}, "notes": ["Sites are numbered by element in the order of the structure's list, and are given only where an element's atoms differ by 0.05 e or more.", "A Bader charge is not an oxidation state: in a salt it's usually smaller, and in an alloy it also counts how the atoms share the space.", "Our own script averages the atoms' charges, and gives any maximum of the density on a bond between two like atoms of a non-metal or metalloid to those atoms.", "The values leave out spin–orbit coupling."], "caution": "The crystal's structure or ground state is in some doubt; see the notes after the results.", "values": {"mean_charges_e": {"Na": 0.88, "Ag": 0.64, "I": 1.08, "Cl": -0.54}, "charges_of_unlike_sites_e": {"Cl1": -0.65, "Cl2": -0.45, "Cl3": -0.49, "Cl4": -0.49, "Cl5": -0.51, "Cl6": -0.65}, "mean_basin_volumes_Å3": {"Na": 9.2, "Ag": 21.5, "I": 28.2, "Cl": 30.0}}, "structure": {"cell": {"a": 6.29, "b": 7.439, "c": 6.837, "alpha": 67.96, "beta": 92.81, "gamma": 65.66}, "sites": [["Na", "1a", 0, 0, 0], ["Ag", "1a", 0.2733, 0.4435, 0.9035], ["Ag", "1a", 0.8336, 0.4253, 0.3823], ["I", "1a", 0.5016, 1.005, 0.4967], ["Cl", "1a", 0.0786, 0.5897, 0.1676], ["Cl", "1a", 0.2974, 0.8124, 0.7395], ["Cl", "1a", 0.4576, 0.8485, 0.2372], ["Cl", "1a", 0.5479, 0.1923, 0.7232], ["Cl", "1a", 0.7124, 0.2094, 0.2316], ["Cl", "1a", 0.9235, 0.4054, 0.7549]], "relaxed_in": "r²SCAN+rVV10", "starting_structure": "a calculated one from the Alexandria database"}, "ground_state": {"method": "r²SCAN+rVV10", "program": "our DFT code", "energy_above_hull_meV_per_atom": 73, "magnetic_order": "none"}, "notes_on_the_results": {"notes": ["The remaining notes are on the crystal's structure and ground state.", "The crystal's relaxation moved far from the starting structure.", "At its size, the gap in r²SCAN+rVV10 is typically 20 to 40% too narrow, by our tests, and can be under half the real one."]}, "run_times": {"this_property": ["Our DFT code, r²SCAN+rVV10 single point with Bader charges (10 atoms, 150 k-points): 25 s on 16 vCPUs (Intel Xeon)."]}}